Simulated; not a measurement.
{"formula": "BaGe2P2", "space_group": "P4_2mc", "property": "point defect", "of": {"defect": "O on P's site"}, "method": {"name": "r²SCAN supercell at one k-point, searched from several starting structures in PBEsol, corrected for its size, and set against HSE06's band edges", "program": "VASP 6.6.1, with our DFT code for the band edges and the permittivity, and pydefect 0.10.1 for the correction", "known_error": "Twenty donors' levels were 0.15 eV from measured ones on average, but the seven deeper than 0.1 eV were 0.4 off and the worst 1.4; formation energies were 0.5 eV off for Schottky and Frenkel pairs, nearly all in halides, and a like calculation of neutral oxygen vacancies was 0.8 eV off."}, "notes": ["Charges from +3 to −1 were calculated, in a supercell of 60 atoms whose images lie 10.8 Å apart. There, at one mean-value k-point, away from Γ, VASP relaxed 15 defect structures with PBEsol, and then, with r²SCAN, the best at each charge that the defect held. A relaxation stops, often at its first step in the second functional, once it is predicted to gain under 4 meV more in the first or 8 meV in the second, and that gain is counted. One that runs out of steps may have up to 50 meV left. The size correction (after Kumagai and Oba) uses a static permittivity of 16.9 to 19.1 by axis.", "O₂ is taken as no richer than at 1000 K and 1 bar, and all else is at 0 K.", "Only the nearest neighbours are listed, so longer bonds may be left out."], "caution": "Some of these results are doubtful; see the notes after them.", "structure": {"cell": {"a": 7.66, "c": 8.54}, "sites": [["Ba", "2a", 0, 0, 0], ["Ba", "2c", 0, 0.5, 0.0287], ["Ge", "4e", 0.1666, 0.5, 0.6174], ["Ge", "4e", 0.3321, 0.5, 0.369], ["P", "8f", 0.2349, 0.2503, 0.7588]], "relaxed_in": "r²SCAN", "starting_structure": "a measured one from the Crystallography Open Database"}, "values": {"host_band_gap_eV": 1.25, "stable_charges": [1, -1], "transition_levels": [{"charges": "+1/-1", "above_valence_band_eV": 0.9, "below_conduction_band_eV": 0.36}], "formation_energy_with_fermi_level_at_valence_band_top_eV": {"+1": 1.43, "0": 2.62, "-1": 3.22}, "formation_energy_with_fermi_level_in_mid_gap_eV": 2.05, "growth_for_these_energies": {"favours_the_defect": "most", "chemical_potentials_from_elements_at_0_K_eV": {"O": -4.2, "P": -0.51}, "in_equilibrium_with": ["elemental Ge", "solid Ba₂GeP₂ from the Materials Project", "solid Ba₃(PO₄)₂ from the Materials Project"]}, "capture_of_a_carrier": {"charge_before": 0, "captures": "electron", "zero_phonon_line_eV": 0.66, "relaxation_energy_eV": 0.35, "mean_phonon_energy_meV": 23, "huang_rhys_factor": 15.3, "classical_barrier_to_nonradiative_capture_eV": 0.07, "emission_peak_if_radiative_eV": null, "emission_width_at_300_K_eV": null}}, "ground_state": {"method": "r²SCAN", "program": "our DFT code", "energy_above_hull_meV_per_atom": 0, "magnetic_order": "none"}, "notes_on_the_results": {"notes": ["Aligned by the mean electrostatic potential, HSE06's valence-band top lies 0.25 eV below r²SCAN's, and its conduction-band bottom 0.20 eV above r²SCAN's, whose gap is 0.80 eV with the supercell's settings. Unless it is said below, a deep level stays put while those edges move, so its depth changes by that edge's shift.", "The level (+1/−1) takes more than one electron at once (negative U), and there the charge 0 lies 0.30 eV higher.", "At a charge of +1, it has 2 Ge at 1.90 Å, where P had 2 Ge at 2.32 Å, and lies 0.6 Å off the site. At a charge of −1, it has 1 Ge at 1.83 Å, where P had 2 Ge at 2.32 Å (of which 1 Ge is now 3.09 Å away), and lies 0.9 Å off the site.", "At a charge of 0 the defect can capture an electron from the conduction-band bottom, which frees 0.66 eV. The atoms then move, by 3.2 amu^½ Å in mass-weighted distance, and give 0.35 eV to phonons, so the emission peaks at 0.31 eV. Of that relaxation, 0.05 eV is the correction for the cell's size, mostly for the ions' polarisation beyond it. The motion and its forces are only those within the cell. By the forces that set off that motion, the phonons' mean energy is 23 meV, and so the Huang–Rhys factor is 15. That makes the band 0.21 eV wide at half its height in the cold, and 0.32 eV at 300 K. The two states' parabolas cross 0.07 eV up, which is the classical barrier to capture without light. Any error in HSE06's gap passes into these energies. This capture is at the level (0/−1), 0.60 eV above the valence-band top and 0.66 eV below the conduction-band bottom. That isn't among the levels above, since the state at a charge of 0 misses being stable by 0.30 eV where it comes nearest. In that state, with one unpaired electron and 40% of the atoms' spin on one Ge, it has 1 Ge at 1.84 Å, where P had 2 Ge at 2.32 Å (of which 1 Ge is now 3.06 Å away), and lies 0.7 Å off the site. Stiff modes rule the phonons' mean energy, so the Huang–Rhys factor is a lower bound. By these energies so much of what the capture frees goes to phonons that it would hardly give light, so its peak and width are only for information. In our tests in GaN, this method's emission peaks were 0.15 to 0.9 eV too low.", "With the Fermi level at the valence-band top, the formation energy is 2.63 eV at a charge of +3. By these runs that charge is never stable, and in a larger cell the defect may not keep it.", "The remaining notes are on the crystal's structure and ground state.", "At its size, the gap in r²SCAN is typically 20 to 40% too narrow, by our tests, and can be under half the real one."]}, "run_times": {"this_property": ["Our DFT code, r²SCAN single point (20 atoms, 3×3×3 k-mesh): 14 s on 4 vCPUs (AMD EPYC).", "Our DFT code, HSE06 single point with band energies (20 atoms, 32 k-points, bands at 2 k-points): 2.1 min on 32 vCPUs (AMD EPYC).", "Our DFT code, r²SCAN single point with band energies (20 atoms, 54 k-points, bands at 4 k-points): 35 s on 4 vCPUs (AMD EPYC).", "Our DFT code, r²SCAN DFPT Γ-point phonons, permittivity and Born charges with their ground state (20 atoms, 48 k-points, 192-point k-mesh for the density and further k-points of its own for the field's response): 12 min on 4 vCPUs (Intel Xeon 6975P-C).", "pydefect, finite-size charge corrections, 17 runs: 2 to 5 s each on 4 vCPUs (Intel Xeon), summing to 44 s.", "Its runs, timed or not, include those on the perfect crystal, and any on an element, but not those behind its hull of competing phases."]}}